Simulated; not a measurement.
{"formula": "BaBiSbO6", "space_group": "P-31c", "property": "point defect", "of": {"defect": "Nd on Bi's site"}, "method": {"name": "HSE06 supercell at one k-point, with the atoms held where r²SCAN left them after a search in PBEsol, and corrected for its size, with the 4f electrons of Nd held in the core, as many as Nd³⁺ has", "program": "VASP 6.6.1, with our DFT code for the band gap and the permittivities, and pydefect 0.10.1 for the correction", "known_error": "This sort of defect wasn't checked systematically, but donors' levels deeper than 0.1 eV were 0.3 eV from measured ones on average, and anion vacancies' 0.5 eV; any level at which the 4f shell of Nd gains or loses an electron is missing, and so is any charge that needs one; it binds localised holes less deeply than our study in r²SCAN, by up to 2 eV in the widest gaps."}, "notes": ["Charges from +4 to −2 were calculated, in a supercell of 54 atoms whose images lie 9.5 Å apart. There, at one mean-value k-point, away from Γ, VASP relaxed 27 defect structures with PBEsol, and then, with r²SCAN, the best at each charge that the defect held. A relaxation stops, often at its first step in the second functional, once it is predicted to gain under 4 meV more in the first or 8 meV in the second, and that gain is counted. One that runs out of steps may have up to 50 meV left. The size correction (after Kumagai and Oba) uses a static permittivity of 8.1 to 11.6 by axis.", "The 4f electrons of Nd are held in the core, so any band edge, level or trapping that they would bring is left out.", "This Nd has no valence electron left to give once the defect's charge is −2, so at 0 and +2 the further holes are on the host's atoms. Only the nearest neighbours are listed, so longer bonds may be left out.", "In such a compound of Bi, HSE06's gap may be too wide as well as too narrow, and the levels' depths err with it.", "The remaining notes are on the crystal's structure and ground state.", "The gap in r²SCAN is typically 20 to 30% too narrow, by our tests."], "caution": "Some of these results are doubtful; see the notes after them.", "values": {"host_band_gap_eV": 3.36, "stable_charges": null, "transition_levels": [{"charges": "+2/0", "above_valence_band_eV": null, "below_conduction_band_eV": null}, {"charges": "0/-1", "above_valence_band_eV": null, "below_conduction_band_eV": null}, {"charges": "-1/-2", "above_valence_band_eV": 1.9, "below_conduction_band_eV": 1.46}]}, "structure": {"cell": {"a": 5.469, "c": 11.574}, "sites": [["Ba", "2b", 0, 0, 0], ["Bi", "2c", "1/3", "2/3", 0.25], ["Sb", "2d", "2/3", "1/3", 0.25], ["O", "12i", 0.0149, 0.39, 0.6507]], "relaxed_in": "r²SCAN", "starting_structure": "a calculated one from the Alexandria database"}, "ground_state": {"method": "r²SCAN", "program": "our DFT code", "energy_above_hull_meV_per_atom": 3, "magnetic_order": "none"}, "notes_on_the_results": {"notes": ["VASP then ran HSE06 on five of the defect's structures and on the perfect cell, with the atoms held. Those are the states that were stable in r²SCAN or might become so, and the hybrid hasn't tested any other charge. The valence-band top is the perfect cell's highest level, moved by r²SCAN's step from its k-point to the true top, and the gap of 3.4 eV is HSE06's by our DFT code. These values leave out spin–orbit coupling, which widens the ground state's gap by 0.03 eV.", "As the Fermi level rises through the gap, the defect's charge seems to go from +2 to 0, then −1, then −2. (+2/0) isn't settled: at a charge of +1, its electron might trap itself in so polar a crystal, and no distortion that would trap it was calculated. Whatever that state's energy, the charges +2 and 0 cross 0.91 eV above the valence-band top and 2.44 eV below the conduction-band bottom. The charge of 0 may not be stable at all, since the state at a charge of +1 may lie lower. (0/−1) isn't settled, and came out 1.90 eV above the valence-band top and 1.46 eV below the conduction-band bottom. (−1/−2) lies 1.90 eV above the valence-band top and 1.46 eV below the conduction-band bottom.", "Counting from the valence-band top, the study from r²SCAN's energies, in the same gap, has (+2/0) unsettled at 0.95 eV; (0/−1) unsettled at 1.58 eV; (−1/−2) at 2.37 eV. That study's energy at a charge of −1 isn't plain r²SCAN's, whose self-interaction tends to spread a carrier. The trapped hole's energy is taken from its orbital, as calculated in the same structure without that carrier.", "At a charge of −2, it has 6 O at 2.34 Å, where Bi had 6 O at 2.11 Å. At a charge of −1, with one unpaired electron and 61% of the atoms' spin on one O, it has 6 O at 2.25 to 2.35 Å, where Bi had 6 O at 2.11 Å. At a charge of 0, it has 6 O at 2.25 to 2.47 Å, where Bi had 6 O at 2.11 Å, and lies 0.4 Å off the site, and one O atom has moved 1.5 Å off its site, and two O have formed a bond of 1.50 Å. At a charge of +2, it has 5 O at 2.19 to 2.62 Å, where Bi had 6 O at 2.11 Å (of which 1 O is now 2.79 Å away), and lies 0.7 Å off the site, and one O atom has moved 2.2 Å off its site, and two O have formed a bond of 1.34 Å.", "At a charge of +2, HSE06 leaves a force of 1.4 eV/Å, net of any in the perfect cell, on an atom, so that state might gain up to some tenths of an eV by relaxing. With self-interaction taken out, the study in r²SCAN traps a hole 2.37 eV from the valence-band top, at a charge of −1. Methods can differ by half an eV or more on such a carrier, even on one structure.", "These further numbers aren't settled. In r²SCAN, a state at a charge of +1 lies up to 0.73 eV below the two that cross at (+2/0) and (0/−1). That study leaves it out, since it can't put a further, loosely held hole on the same footing as the trapped first one, and the hybrid hasn't tested that charge. That leaves the list of stable charges and the levels (+2/0) and (0/−1) unsettled."]}, "run_times": {"this_property": ["Our DFT code, r²SCAN single point (18 atoms, 48 k-points): 9 s on 4 vCPUs (AMD EPYC).", "Our DFT code, HSE06 single point with band energies (18 atoms, 48 k-points, bands at 1 k-point): 61 s on 16 vCPUs (AMD EPYC).", "Our DFT code, r²SCAN single point with band energies (18 atoms, 75 k-points, bands at 4 k-points): 12 s on 4 vCPUs (AMD EPYC).", "Our DFT code, r²SCAN DFPT Γ-point phonons, permittivity and Born charges with their ground state (18 atoms, 75 k-points, further k-points of its own for the field's response): 55 s on 16 vCPUs (AMD EPYC).", "pydefect, finite-size charge corrections, 39 runs: 2 to 4 s each on 4 vCPUs, summing to 88 s.", "Its runs, timed or not, include those on the perfect crystal, and the semilocal search for the defect's structures."]}}